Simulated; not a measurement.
{"formula": "AgScF4", "space_group": "Cmmm", "property": "band gap", "method": {"name": "HSE06, without phonons or spin–orbit coupling, but for the values that name the coupling", "program": "dft"}, "notes": ["Coordinates of k are in the reciprocal axes of the conventional cell."], "structure": {"cell": {"a": 7.469, "b": 7.647, "c": 3.251}, "sites": [["Ag", "2a", 0, 0, 0], ["Sc", "2c", 0.5, 0, 0.5], ["F", "4h", 0.2371, 0, 0.5], ["F", "4i", 0, 0.3325, 0]], "relaxed_in": "r²SCAN", "starting_structure": "a calculated one from the Alexandria database"}, "values": {"band_gap_eV": 4.6, "gap_type": "indirect", "valence_top_at": "zone-boundary point k = (0, 0, 0.5)", "conduction_bottom_at": "Γ", "least_direct_gap_eV": 4.8, "least_direct_gap_at": "Γ", "band_gap_with_spin_orbit_eV": 4.51}, "ground_state": {"method": "r²SCAN", "program": "dft", "energy_above_hull_meV_per_atom": 75, "band_gap_eV": 3.07, "magnetic_order": "none"}, "notes_on_the_results": {"notes": ["The gap with spin–orbit coupling is HSE06's, less the 0.09 eV that the coupling takes from the gap in r²SCAN on this structure."], "on_the_method": {"known_error": "In our tests on ten ionic halides to which it gave 4 to 6 eV, HSE06 was 1.1 to 2.6 eV narrower than the measured band gap."}}, "run_times": {"this_property": ["HSE06 single point with band energies (6 atoms, 54 k-points, bands at 4 k-points): 7 s on 16 vCPUs (Intel Xeon).", "r²SCAN+SOC single point with band energies (6 atoms, 90 k-points, with a search for the band edges over many further k-points): 8 s on 16 vCPUs (Intel Xeon).", "Together these used 4.0 vCPU-minutes.", "Of these, the runs added for a study of the band edges with spin–orbit coupling (methods run: r²SCAN+SOC) used 2.1 vCPU-minutes.", "A calculation may also rest on runs that weren't added for it."]}}